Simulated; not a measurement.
{"formula": "BaSbO2Cl", "space_group": "Cmcm", "property": "lattice thermal conductivity", "of": {"temperature_K": 600}, "method": {"name": "the phonons' Boltzmann equation with three-phonon, four-phonon and isotope scattering, and wave-like tunnelling between branches, on forces from r²SCAN", "program": "The DFT code, phono3py 4.13 and FourPhonon 1.3, with our own scripts for the force constants", "known_error": "In our test of r²SCAN near 300 K on 7 crystals with such strongly damped phonons, it was typically a factor of 1.4 from the measured value, and mostly too low."}, "notes": ["The conductivity is a mean over directions, for the perfect lattice as it is at 0 K, whether or not that survives to this temperature.", "The force constants were fitted to the forces in 128 randomly displaced supercells, with Born charges found by perturbation theory with r²SCAN.", "The strongest bonds set the cubic forces' share, which says little of a loosely held atom.", "The carriers' medians are weighted by the heat that each mode carries, and that of the free path needn't be the product of the other two. These medians follow whichever modes still carry the heat, so more scattering can raise them.", "The carriers' speed along a direction is only its part that way, and the figures that name no direction are of the mean.", "Branches are counted from the lowest at each wavevector.", "The phonons' mesh has 990 wavevectors, and a listed mode's share of the heat is that of all its equivalent wavevectors together. The modes nearest Γ also stand for the longer waves that the mesh misses, so their shares, and those of the lowest frequencies, depend on the mesh.", "Tunnelling between branches is in the conductivity, and is left out of the shares of the heat and of the medians.", "Wavevectors q are in the reciprocal axes of the conventional cell. After ≡ comes the shortest equivalent one.", "The values leave out spin–orbit coupling.", "The remaining notes are on the crystal's structure and ground state.", "The gap in r²SCAN is typically 20 to 30% too narrow, by our tests."], "caution": "Some of these results are doubtful; see the notes after them.", "structure": {"cell": {"a": 5.88, "b": 12.924, "c": 5.544}, "sites": [["Ba", "4c", 0, 0.1278, 0.25], ["Sb", "4c", 0, 0.4311, 0.25], ["O", "8e", 0.2837, 0, 0], ["Cl", "4c", 0, 0.7518, 0.25]], "relaxed_in": "r²SCAN", "starting_structure": "a measured one from the Crystallography Open Database"}, "values": {"conductivity_W_per_m_K": 2.1, "conductivity_by_axis_W_per_m_K": {"a": 1.6, "b": 0.9, "c": 3.7}, "isotopically_pure_conductivity_W_per_m_K": 2.1, "conductivity_in_100_nm_grains_W_per_m_K": 1.8, "conductivity_by_axis_within_one_100_nm_grain_W_per_m_K": {"a": 1.4, "b": 0.65, "c": 3.3}, "frequency_below_which_heat_is_carried_in_100_nm_grains_cm-1": {"50%": 64, "90%": 390}, "percent_of_heat_by_the_lowest_three_branches_in_100_nm_grains": 57, "lattice_thermal_diffusivity_mm2_per_s": 1.1, "isochoric_heat_capacity_MJ_per_m3_K": 1.89, "heat_carriers": {"median_free_path_nm": 7.6, "median_speed_km_per_s": 2.3, "median_lifetime_ps": 4.2, "percent_of_heat_capacity_that_carries_half_the_heat": 2.8}, "heat_carriers_along_the_best_direction": {"median_speed_km_per_s": 2.4, "median_lifetime_ps": 3.7, "percent_of_heat_capacity_that_carries_half_the_heat": 3.0}, "heat_carriers_along_the_worst_direction": {"median_speed_km_per_s": 1.7, "median_lifetime_ps": 13, "percent_of_heat_capacity_that_carries_half_the_heat": 0.15}, "frequency_below_which_heat_is_carried_cm-1": {"50%": 57, "90%": 367}, "percent_of_heat_by_frequency_cm-1": {"0 to 50": 43, "50 to 100": 29, "100 to 150": 4, "150 to 200": 2, "200 to 250": 5, "250 to 300": 3, "300 to 350": 2, "350 to 400": 5, "400 to 450": 2, "over 450": 5}, "percent_of_heat_by_branch": {"1": 18, "2": 22, "3": 22, "4": 4, "5": 3, "6": 2, "7 to 30": 29}, "modes_that_carry_the_most_heat": [{"branch": 3, "at": "q = (0, 0, 1/11)", "equivalent_wavevectors": 2, "frequency_cm-1": 30, "speed_km_per_s": 5.3, "lifetime_ps": 17, "percent_of_heat": 1.9}, {"branch": 3, "at": "q = (0, 1/5, 0)", "equivalent_wavevectors": 2, "frequency_cm-1": 16, "speed_km_per_s": 3.0, "lifetime_ps": 58, "percent_of_heat": 1.9}, {"branch": 3, "at": "q = (0, 1/5, 1/11)", "equivalent_wavevectors": 4, "frequency_cm-1": 34, "speed_km_per_s": 4.9, "lifetime_ps": 12, "percent_of_heat": 1.8}, {"branch": 2, "at": "q = (0, 1/5, 0)", "equivalent_wavevectors": 2, "frequency_cm-1": 13, "speed_km_per_s": 2.5, "lifetime_ps": 75, "percent_of_heat": 1.6}, {"branch": 2, "at": "q = (1/9, 1/5, 1/11)", "equivalent_wavevectors": 8, "frequency_cm-1": 28, "speed_km_per_s": 2.8, "lifetime_ps": 14, "percent_of_heat": 1.4}, {"branch": 3, "at": "q = (1/9, 0, 1/11)", "equivalent_wavevectors": 4, "frequency_cm-1": 34, "speed_km_per_s": 4.3, "lifetime_ps": 9.9, "percent_of_heat": 1.3}, {"branch": 3, "at": "q = (1/9, 0, 0)", "equivalent_wavevectors": 2, "frequency_cm-1": 27, "speed_km_per_s": 4.2, "lifetime_ps": 16, "percent_of_heat": 1.3}, {"branch": 3, "at": "q = (1/9, 1/5, 1/11)", "equivalent_wavevectors": 8, "frequency_cm-1": 38, "speed_km_per_s": 4.0, "lifetime_ps": 6.5, "percent_of_heat": 1.3}], "heat_capacity_weighted_anharmonic_linewidth_percent_of_frequency": 5.8, "cubic_forces_at_classical_thermal_displacements_percent_of_harmonic": 23, "four_phonon_percent_of_heat_carrying_phonons_scattering": 13, "tunnelling_percent_of_conductivity": 10}, "ground_state": {"method": "r²SCAN", "program": "dft", "energy_above_hull_meV_per_atom": 0, "magnetic_order": "none"}, "notes_on_the_results": {"notes": ["The conductivity would be 16% higher without four-phonon scattering, and 2% lower in the relaxation-time approximation.", "Our own correction for the longest sound waves, which phono3py's mesh samples poorly, gives 7% of the conductivity.", "The grains' walls are taken to scatter every phonon. The conductivity in grains includes 0.21 W/(m K) of tunnelling, which was calculated again with the walls' scattering added to the modes' widths. The values by axis within one grain include tunnelling.", "Tunnelling isn't calculated again for the mean values without four-phonon scattering and with one isotope of each element, but is held at 0.21 W/(m K).", "By the fitted force constants, the lowest optical mode at Γ is 85 cm⁻¹, moving the atoms mostly along a, with 78% of its kinetic energy on Ba; and the lowest mode of the waves that double the cell, at the zone-boundary point q = (1, 0, 0) ≡ (0, 1, 0), is 39 cm⁻¹, moving the atoms mostly along a, with 46% of its kinetic energy on Ba, 43% on Sb and 11% on O. Under 40 cm⁻¹ the fit can be off by tens of cm⁻¹, and can hide a weak instability. A mode can be low because its atoms are heavy, so these shares needn't show which atom is held most loosely.", "At 600 K its phonons are strongly damped. Heat then also shifts their frequencies, which is left out, and can change the value by a third or more.", "A separate calculation of its harmonic spectrum, by frozen waves, found no imaginary mode at its own wavevectors."]}, "run_times": {"this_property": ["Drawing of randomly displaced supercells: 2 s on 4 vCPUs (AMD EPYC).", "r²SCAN single point, 112 runs: from 10 s (30 atoms, 4 k-points) to 35 s (50 atoms, 4 k-points) on 4 vCPUs (AMD EPYC), summing to 35 min.", "r²SCAN single point, 20 runs: from 8 s (50 atoms, 6 k-points) to 15 s (50 atoms, 2×2×2 k-mesh) on 16 vCPUs (AMD EPYC), summing to 3.1 min.", "r²SCAN DFPT permittivity and Born charges with their ground state (10 atoms, 48 k-points, further k-points of its own for the field's response): 14 s on 16 vCPUs (AMD EPYC).", "phono3py and FourPhonon, phonon Boltzmann transport with three-phonon scattering and randomly sampled four-phonon processes, after a fit of force constants to given forces (10 atoms, 990 three-phonon q-points): 6.6 min on 16 vCPUs (AMD EPYC).", "Together these used 5.0 vCPU-hours."]}}